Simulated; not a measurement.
{"material": "amorphous SiO₂/largely crystalline HfO₂ with an oxide layer of 50% Pb and 50% Sr", "family": "dipole layers between amorphous silica and largely crystalline hafnia", "design": {"dopant": "Sr", "codopant": "Pb", "share": 50}, "added_cations_1e14_per_cm2": {"Pb": 3.63, "Sr": 3.63}, "method": "Learned potentials made this structure. NEP89 quenched the two films, and PET-MAD relaxed them, and then, with every mass set to 25 u, melted the middle of the stack at 5000 K, held it at 3200 K for 4.5 ps, cooled it to 1400 K in 9 ps and then to 100 K, and relaxed it. r²SCAN at 500 eV (PAW, Γ point, dipole correction) then relaxed it for up to 12 steps, towards 0.12 eV/Å. Atoms tagged 0 stayed where the potentials put them, and those tagged 2 moved as one body. The undoped stacks' and crystalline oxides' values were calculated beforehand in the DFT code, with the same PAW files. A threshold shift is the vacuum step of a blank, which is the same stack with a layer of HfO₂, less this stack's.", "check_against_measurements": "This method missed its check: for six elements, differences between mean shifts were 0.32 V off, where 0.25 was allowed and predicting no change gives 0.44. That supports a large change's direction, and not its size. The other quantities are unchecked. No measured shift was compared for Pb. Measured with Sr alone, in other stacks: the most negative of five caps of unknown dose (Kirsch et al., Applied Physics Letters, 2008), whose shifts were 0.25 to 0.6 V in size (Sivasubramani et al., VLSI Symposium 2007).", "limits": "There is no silicon channel, gate metal or fixed charge, and the layer was put at the interface by hand. The potentials have no explicit long-range electrostatics. PET-MAD's energies favour large dipoles more than r²SCAN's do, so it probably exaggerates differences between layers. The slab's free faces can set its gap. The melt's height is fixed by an assumed volume for each oxide, which the added thickness mostly repeats.", "note": "This is one small glass. Its step scatters from glass to glass by 0.6 to 1.2 V, depending on the layer, so only the mean of many is a prediction. A state's shares are as the DFT code divides it among the atoms, and another division would give other shares.", "zero_of_the_shifts": "The blank only adds HfO₂ to HfO₂, which should shift nothing, yet its vacuum step lies 0.26 ± 0.05 V from that of the stack with no layer, for an unknown cause. So the zero of these shifts is unsure by about that much, and those from the blank were mostly more negative than the measured ones.", "threshold_shift_of_all_cells_V": {"mean": -1.064, "standard_error": 0.081, "cells": 126, "mean_from_the_stack_with_no_layer": -0.791}, "r2SCAN": {"vacuum_step_hafnia_less_silica_eV": -0.559, "slab_gap_eV": 3.689, "highest_filled_state_shares": {"O": 0.86, "Si": 0.01, "Hf": 0.03, "Pb": 0.08, "Sr": 0.01}, "lowest_empty_state_shares": {"O": 0.38, "Si": 0.02, "Hf": 0.01, "Pb": 0.59, "Sr": 0.01}, "threshold_shift_V": -0.718, "largest_force_left_eV_per_angstrom": 0.116, "dopants": {"Pb": {"effective_coordination_number": 3.46, "oxygen_bond_angstrom": 2.395, "share_of_its_oxygens_on_Si": 0.6, "share_of_its_oxygens_on_Hf": 0.53}, "Sr": {"effective_coordination_number": 4.96, "oxygen_bond_angstrom": 2.513, "share_of_its_oxygens_on_Si": 0.75, "share_of_its_oxygens_on_Hf": 0.31}}, "Si_O_Si_bridges": 41, "oxygens_on_one_Si": 15, "O_O_bonds": 0}, "structure_from_the_learned_potentials": {"cell_angstrom": [10.5, 10.5, 29.0], "elements": "O O O O O O Si O Si Si Si O O O O O Si Si Si O O O O O O Si Si Si O O O Si O O O O Si O O O O Si O O O O Si Si O O Si Si O O Si O O O O O Si Si Si Si O O O Si O O O Si O O Hf O O Hf Hf Hf O O O Hf O O O O Hf O O O Hf O O Hf O O O O Hf O Hf O O Hf O O O O O O Hf Hf Hf O Hf Hf O O O Hf Hf O Hf O O O Hf O Hf O O O O O O O O Hf Hf O O Hf O Pb Pb Pb Pb Sr O O Sr O Sr O O O Sr O", "tags": "0100011001001011101011011001110111101000011011110111000011000001101010102222111211211221221221212221112212222111221111111222111212112121212222111111111111111111", "positions_angstrom": [[2.609, 7.785, 8.053], [7.541, 5.52, 12.226], [5.663, 5.964, 8.27], [4.306, 8.141, 6.105], [8.296, 1.01, 5.941], [5.849, 0.738, 10.357], [0.321, 0.615, 15.302], [8.242, 5.737, 7.265], [5.286, 4.387, 8.204], [0.49, 5.952, 10.941], [10.488, 8.053, 6.219], [6.395, 3.799, 7.194], [3.852, 1.985, 11.428], [2.153, 3.563, 5.485], [5.165, 3.642, 9.659], [1.073, 9.726, 9.416], [0.42, 5.832, 14.858], [8.825, 5.439, 5.778], [1.266, 8.161, 8.907], [3.838, 4.085, 7.542], [3.917, 1.473, 8.809], [1.563, 6.969, 14.428], [0.274, 1.742, 5.775], [1.314, 7.16, 10.168], [5.521, 7.854, 13.805], [6.728, 1.001, 6.272], [0.624, 3.317, 6.019], [6.356, 8.876, 12.85], [7.658, 6.645, 9.615], [9.403, 0.284, 10.667], [6.477, 1.127, 7.9], [5.284, 0.559, 8.877], [1.27, 5.333, 12.154], [6.345, 1.816, 12.634], [7.513, 4.417, 14.835], [6.797, 8.0, 7.289], [0.957, 3.496, 9.162], [1.538, 8.068, 5.701], [9.853, 0.628, 7.969], [2.889, 5.972, 6.03], [6.051, 10.086, 5.848], [3.292, 0.53, 14.988], [0.514, 2.015, 9.728], [4.785, 4.361, 5.125], [4.146, 1.055, 13.733], [2.49, 3.536, 9.727], [3.836, 2.645, 9.937], [10.46, 0.463, 9.469], [9.567, 6.902, 5.481], [0.131, 4.69, 9.894], [5.019, 1.02, 12.233], [7.973, 6.715, 11.207], [9.976, 4.324, 5.449], [4.895, 9.647, 8.169], [7.15, 6.618, 8.082], [6.222, 2.207, 5.288], [3.85, 0.95, 16.442], [3.155, 9.37, 14.961], [7.487, 4.775, 5.016], [0.604, 3.731, 7.573], [3.409, 4.463, 6.008], [5.507, 8.925, 6.851], [6.265, 3.812, 5.574], [8.367, 4.783, 13.515], [7.478, 9.754, 13.607], [0.049, 7.833, 7.871], [8.986, 3.444, 12.83], [2.859, 7.511, 6.469], [9.593, 6.768, 11.271], [9.984, 9.557, 5.87], [10.259, 1.433, 16.563], [9.77, 0.587, 6.362], [8.854, 3.655, 21.97], [1.861, 8.906, 21.977], [7.105, 10.32, 22.456], [3.605, 1.26, 23.984], [3.454, 7.611, 19.952], [3.627, 0.951, 18.559], [1.906, 3.594, 19.778], [5.356, 2.407, 23.558], [9.53, 5.88, 14.011], [1.947, 5.021, 18.253], [3.61, 8.951, 23.935], [0.034, 6.238, 18.558], [0.211, 6.493, 16.374], [1.858, 6.184, 22.168], [7.107, 6.511, 23.98], [4.997, 4.688, 18.077], [7.106, 5.07, 22.454], [1.857, 3.656, 21.973], [3.57, 7.152, 16.606], [5.359, 3.653, 21.971], [3.606, 10.319, 22.459], [9.182, 4.659, 18.103], [8.856, 8.904, 21.974], [1.758, 8.046, 16.155], [0.108, 6.51, 23.982], [5.355, 0.932, 22.17], [7.107, 1.261, 23.98], [8.746, 7.237, 18.558], [1.796, 8.844, 19.846], [9.038, 10.046, 18.321], [8.855, 2.408, 23.555], [3.608, 3.702, 23.929], [0.11, 10.137, 20.324], [1.859, 7.655, 23.56], [1.857, 0.934, 22.169], [0.106, 1.262, 23.982], [3.608, 6.509, 23.98], [3.622, 4.916, 20.31], [6.978, 0.321, 16.456], [3.583, 10.138, 20.31], [0.106, 10.321, 22.458], [3.607, 5.07, 22.454], [9.011, 8.751, 19.824], [0.209, 2.41, 19.934], [5.244, 3.64, 19.786], [3.762, 6.278, 18.421], [7.104, 4.446, 20.246], [0.18, 7.581, 20.167], [5.153, 9.975, 18.307], [5.357, 7.656, 23.556], [1.857, 2.407, 23.558], [0.106, 8.952, 23.933], [5.188, 8.738, 19.858], [3.547, 2.384, 20.035], [7.096, 9.715, 20.17], [8.856, 0.931, 22.167], [0.058, 0.972, 18.515], [5.355, 8.904, 21.971], [7.102, 0.559, 18.317], [5.594, 7.303, 18.561], [5.357, 6.182, 22.165], [1.98, 2.323, 18.079], [7.104, 8.953, 23.93], [1.806, 1.252, 14.834], [7.107, 3.704, 23.932], [1.838, 10.303, 18.377], [0.104, 3.703, 23.929], [0.106, 5.071, 22.455], [8.857, 7.656, 23.559], [8.857, 6.183, 22.168], [0.137, 4.919, 20.267], [8.967, 3.626, 19.805], [1.548, 7.68, 18.141], [9.534, 9.494, 12.705], [3.358, 7.931, 13.038], [2.655, 3.637, 16.346], [7.366, 5.563, 17.067], [7.652, 1.787, 14.651], [5.125, 9.817, 12.239], [5.639, 1.962, 18.736], [0.886, 3.036, 12.87], [8.468, 1.98, 18.829], [7.753, 2.272, 10.856], [7.231, 8.081, 11.689], [0.97, 4.318, 14.955], [0.514, 9.552, 15.655], [5.489, 8.804, 16.164], [9.934, 0.877, 13.965]]}, "structure_after_r2SCAN": {"cell_angstrom": [10.5, 10.5, 29.0], "elements": "O O O O O O Si O Si Si Si O O O O O Si Si Si O O O O O O Si Si Si O O O Si O O O O Si O O O O Si O O O O Si Si O O Si Si O O Si O O O O O Si Si Si Si O O O Si O O O Si O O Hf O O Hf Hf Hf O O O Hf O O O O Hf O O O Hf O O Hf O O O O Hf O Hf O O Hf O O O O O O Hf Hf Hf O Hf Hf O O O Hf Hf O Hf O O O Hf O Hf O O O O O O O O Hf Hf O O Hf O Pb Pb Pb Pb Sr O O Sr O Sr O O O Sr O", "tags": "0100011001001011101011011001110111101000011011110111000011000001101010102222111211211221221221212221112212222111221111111222111212112121212222111111111111111111", "positions_angstrom": [[2.609, 7.785, 8.053], [7.495, 5.593, 12.148], [5.663, 5.964, 8.27], [4.306, 8.141, 6.105], [8.296, 1.01, 5.941], [5.845, 0.769, 10.325], [0.371, 0.743, 15.049], [8.242, 5.737, 7.265], [5.286, 4.387, 8.204], [0.504, 5.975, 10.905], [10.488, 8.053, 6.219], [6.395, 3.799, 7.194], [3.851, 1.974, 11.366], [2.153, 3.563, 5.485], [5.165, 3.643, 9.649], [1.106, 9.751, 9.376], [0.438, 5.941, 14.638], [8.825, 5.439, 5.778], [1.27, 8.177, 8.897], [3.838, 4.085, 7.542], [3.916, 1.49, 8.757], [1.553, 7.094, 14.171], [0.274, 1.742, 5.775], [1.336, 7.185, 10.154], [5.66, 7.901, 13.713], [6.728, 1.001, 6.272], [0.624, 3.317, 6.019], [6.457, 8.956, 12.768], [7.676, 6.655, 9.585], [9.421, 0.261, 10.635], [6.477, 1.127, 7.9], [5.273, 0.568, 8.856], [1.307, 5.352, 12.092], [6.405, 1.921, 12.489], [7.541, 4.447, 14.692], [6.797, 8.0, 7.289], [0.957, 3.508, 9.156], [1.538, 8.068, 5.701], [9.853, 0.628, 7.969], [2.889, 5.972, 6.03], [6.051, 10.086, 5.848], [3.342, 0.65, 14.818], [0.511, 2.027, 9.719], [4.785, 4.361, 5.125], [4.285, 1.15, 13.638], [2.489, 3.55, 9.71], [3.832, 2.652, 9.899], [10.476, 0.466, 9.455], [9.567, 6.902, 5.481], [0.134, 4.714, 9.858], [5.097, 1.077, 12.129], [8.0, 6.77, 11.162], [9.976, 4.324, 5.449], [4.895, 9.647, 8.169], [7.15, 6.618, 8.082], [6.222, 2.207, 5.288], [3.84, 1.14, 16.26], [3.211, 9.494, 14.796], [7.487, 4.775, 5.016], [0.604, 3.731, 7.573], [3.409, 4.463, 6.008], [5.507, 8.925, 6.851], [6.265, 3.812, 5.574], [8.376, 4.845, 13.377], [7.571, 9.854, 13.496], [0.049, 7.833, 7.871], [9.016, 3.546, 12.646], [2.859, 7.511, 6.469], [9.614, 6.789, 11.213], [9.984, 9.557, 5.87], [10.285, 1.577, 16.282], [9.77, 0.587, 6.362], [8.858, 3.85, 21.694], [1.866, 9.101, 21.701], [7.109, 10.514, 22.179], [3.609, 1.455, 23.708], [3.452, 7.806, 19.666], [3.633, 1.146, 18.341], [1.904, 3.798, 19.508], [5.36, 2.602, 23.282], [9.511, 5.969, 13.854], [1.961, 5.229, 17.988], [3.614, 9.146, 23.659], [0.041, 6.43, 18.296], [0.228, 6.642, 16.133], [1.862, 6.379, 21.891], [7.112, 6.705, 23.703], [4.996, 4.847, 17.806], [7.11, 5.264, 22.178], [1.861, 3.851, 21.696], [3.571, 7.251, 16.326], [5.364, 3.848, 21.695], [3.61, 10.514, 22.182], [9.195, 4.847, 17.832], [8.86, 9.099, 21.697], [1.776, 8.172, 15.895], [0.112, 6.705, 23.705], [5.359, 1.127, 21.893], [7.111, 1.456, 23.704], [8.752, 7.429, 18.282], [1.797, 9.039, 19.572], [9.048, 10.237, 18.06], [8.86, 2.602, 23.279], [3.612, 3.897, 23.653], [0.11, 10.336, 20.048], [1.863, 7.85, 23.283], [1.861, 1.129, 21.893], [0.11, 1.457, 23.706], [3.612, 6.703, 23.704], [3.634, 5.121, 20.032], [6.965, 0.451, 16.245], [3.584, 10.326, 20.052], [0.111, 10.516, 22.182], [3.611, 5.264, 22.177], [9.018, 8.937, 19.551], [0.211, 2.611, 19.666], [5.254, 3.829, 19.524], [3.78, 6.445, 18.167], [7.111, 4.644, 19.969], [0.188, 7.775, 19.903], [5.147, 10.159, 18.066], [5.362, 7.851, 23.279], [1.861, 2.602, 23.281], [0.11, 9.147, 23.657], [5.186, 8.917, 19.596], [3.546, 2.592, 19.791], [7.102, 9.898, 19.898], [8.861, 1.126, 21.891], [0.059, 1.167, 18.263], [5.359, 9.099, 21.694], [7.107, 0.737, 18.091], [5.607, 7.485, 18.295], [5.362, 6.376, 21.889], [1.994, 2.54, 17.822], [7.108, 9.148, 23.654], [1.86, 1.35, 14.576], [7.111, 3.898, 23.655], [1.84, 10.512, 18.126], [0.108, 3.898, 23.652], [0.11, 5.266, 22.178], [8.861, 7.851, 23.282], [8.862, 6.378, 21.891], [0.137, 5.115, 19.992], [8.969, 3.816, 19.528], [1.536, 7.892, 17.869], [9.637, 9.484, 12.672], [3.514, 7.962, 12.908], [2.742, 3.833, 16.107], [7.387, 5.746, 16.808], [7.726, 1.888, 14.506], [5.196, 9.866, 12.189], [5.657, 2.139, 18.522], [0.909, 3.079, 12.739], [8.478, 2.182, 18.531], [7.842, 2.296, 10.748], [7.313, 8.174, 11.59], [0.984, 4.432, 14.786], [0.528, 9.674, 15.368], [5.547, 8.911, 15.999], [9.994, 0.998, 13.706]]}, "run_times": ["melt and quench of 2 cells with the learned potential PET-MAD, 64 runs (160 atoms): 3,573 to 6,079 s each on 4 vCPUs (AMD EPYC, Intel Xeon).", "r²SCAN relaxation, 128 runs (160 atoms): 104 to 586 s each on 16 vCPUs (AMD EPYC, Intel Xeon).", "HSE06 single point, 4 runs (160 atoms): 405 to 635 s each on 16 vCPUs (AMD EPYC)."]}